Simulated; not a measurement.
{"formula": "TmRuB2", "space_group": "Pnma", "property": "electric field gradients and quadrupole couplings", "method": {"name": "r²SCAN", "program": "our DFT code", "known_error": "In our tests on 74 crystals, 83 quadrupole couplings of various elements lay typically 10% from the measured ones, and within 25% four times in five, though small ones can be far off."}, "notes": ["The gradients are for atoms at rest. Vzz is the tensor's principal value of largest size. A coupling is the size of eQVzz/h, for the isotope's tabulated quadrupole moment Q (Stone, IAEA, INDC(NDS)-0833, 2021).", "In our tests on five metals of lanthanides with 4f in the core, each relaxed in both codes, our DFT code's and VASP's gradients at atoms other than the lanthanide and Pt differed by up to a quarter, and small ones and their asymmetries by more.", "Any hyperfine field from the 4f moments of Tm is left out.", "The remaining notes are on the crystal's structure and ground state.", "Tm is calculated as trivalent, with its 4f electrons held in the core, so their moment and levels are left out. Its PAW file is pslibrary's, regenerated with an added f projector that was set by agreement with VASP."], "caution": "Some of these results are doubtful; see the notes after them.", "structure": {"cell": {"a": 5.82, "b": 5.253, "c": 6.292}, "sites": [["Tm", "4c", 0.0101, 0.25, 0.1651], ["Ru", "4c", 0.1815, 0.25, 0.6818], ["B", "8d", 0.134, 0.5835, 0.4626]], "relaxed_in": "r²SCAN", "starting_structure": "a calculated one from the Materials Project"}, "values": {"sites": {"Tm": {"Vzz_1e21_V_per_m2": null}, "Ru": {"Vzz_1e21_V_per_m2": 6.35, "asymmetry": 0.79, "isotope": "101Ru", "quadrupole_coupling_size_MHz": 70.6, "highest_NQR_line_MHz": 19.3}, "B": {"Vzz_1e21_V_per_m2": 0.35, "asymmetry": 0.71, "Vzz_axis": "along a", "isotope": "11B", "quadrupole_coupling_size_MHz": 0.344, "highest_NQR_line_MHz": 0.186}}}, "ground_state": {"method": "r²SCAN", "program": "our DFT code", "energy_above_hull_meV_per_atom": 0, "magnetic_order_without_4f_moments": "none"}, "notes_on_the_results": {"notes": ["In 10²¹ V/m², Vzz comes out as +8.62 (asymmetry 0.48) at Tm. That isn't given as a value, since the 4f electrons are frozen as a round shell, which leaves out their own gradient.", "By Löwdin's projections, B's p orbital along the axis of Vzz holds 0.84 electrons, and the two across it 0.88 each on average. These counts move charge from anions to cations, so they compare only between sites with like neighbours, and to about 0.03 electron. In our tests an imbalance of under 0.2 electron followed the gradient poorly.", "At Ru, a coarser mesh of k-points may change the gradient by up to a quarter, or by 0.04 × 10²¹ V/m² where it is small."]}, "run_times": {"this_property": ["Our DFT code, r²SCAN single point with electric field gradients, 2 runs (16 atoms): 9 s (490 k-points) and 16 s (1,008 k-points) on 16 vCPUs (AMD EPYC).", "Our DFT code, r²SCAN single point (16 atoms, 490 k-points): 14 s on 16 vCPUs (AMD EPYC).", "Together these used 10 vCPU-minutes."]}}